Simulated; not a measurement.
{"material": "amorphous Si₇₁La₁₉Sr₁₀ oxide", "nominal_atomic_percent": {"La": 6.77, "O": 64.35, "Si": 25.31, "Sr": 3.57}, "how_its_cells_were_made": "The learned potential PET-MAD-S 1.6 cooled 6 melts of about 100 atoms (starting temperature 3700 to 4400 K) at 81 to 96 K/ps, with its pressure corrected to DFT's, to 45% of their starting temperature, and then to 300 K in a few ps. VASP, in r²SCAN+rVV10 without spin, then relaxed each glass's atoms and volume at 0 K. Springs kept the hot anions from pairing. So fast a quench leaves more disorder than a real glass has, and the composition may really crystallise or unmix.", "cells": 6, "density": {"method": "The volume that VASP's r²SCAN+rVV10 gave after the learned potential's quench.", "known_error": "It was 4% from the measured density (root mean square) in 45 oxide glasses and dense films.", "g_per_cm3": 3.43}, "thermal_conductivity": {"method": "Calculated by the harmonic theory of Allen and Feldman, in r²SCAN+rVV10 without spin, by our plane-wave PAW DFT code. That relaxed each cell's atoms again at its volume, to 0.003 eV/Å, and found its force constants by perturbation theory, at 500 eV and Γ. They were interpolated to 4×4×4 wavevectors, with the long-ranged forces of the Born charges. A mode's diffusivity sums its couplings to the others by the heat flux, and we gave that sum's delta function a Gaussian's standard deviation of 1.3 to 1.4 meV, which is four spacings of the lower half of the modes. The modes have Bose–Einstein statistics, and the structure is frozen at every temperature. Anharmonicity, the long free paths of sound waves, any electrons' heat and a film's interfaces are left out.", "known_error": "It usually reads low, and it failed its check on films. For about 55 bulk oxide glasses at room temperature, it gave a median 0.8 of the measured value, and 0.65 to 1.1 for eight in ten. About a quarter of those were measured as diffusivities, which we multiplied by our own heat capacities. For 19 oxide and nitride films the median was 0.8 too, but that range was 0.5 to 1.6, and it predicted the changes between one laboratory's films no better than assuming none. In–Zn and In–Ga–Zn oxides read 0.45 to 0.75, and no oxide of Hf or Zr could be checked. Other temperatures are nearly unchecked, and the cold values can be much lower still, as Si₃N₄'s was at 100 K.", "numerical_tests": "In tests on three to fourteen oxide cells each, other k-points, a higher cutoff or HSE06 moved the value at 300 K by under 2%. Twice the atoms moved Al₂O₃'s by 2%, and SiO₂'s by −1 ± 8%. VASP's force constants, with our own sum, agreed within 3% in two cells.", "cautions": ["Some of these results are doubtful; see the notes after them."], "at_300_k_w_per_m_k": 0.681, "its_standard_error_over_the_cells": 0.02, "by_cell_at_300_k_w_per_m_k": {"1": 0.684, "2": 0.663, "3": 0.728, "4": 0.589, "5": 0.734, "6": 0.687}, "thermal_diffusivity_at_300_k_mm2_per_s": 0.366, "by_temperature_w_per_m_k": {"100 K": 0.362, "150 K": 0.485, "200 K": 0.571, "250 K": 0.634, "300 K": 0.681, "400 K": 0.746, "500 K": 0.786, "600 K": 0.813}, "notes_on_the_results": {"cautions": ["In cells 3 and 4, some interpolated modes away from Γ are imaginary, and are left out."]}}, "minimum_thermal_conductivity": {"method": "Cahill and Pohl's formula, for comparison, with the speeds of sound from Voigt's averages of VASP's r²SCAN+rVV10 elastic constants. For those a learned potential proposed how the ions follow a strain.", "known_error": "For about 75 oxides and nitrides, the value at 300 K was a median 1.0 times the measured one, and 0.7 to 1.6 for eight in ten. Such cells' Young's moduli average about a fifth under the measured ones, so the speeds are probably a tenth low.", "longitudinal_and_transverse_speeds_km_per_s": [4.97, 2.84], "at_300_k_w_per_m_k": 0.9, "at_high_temperature_w_per_m_k": 1.0}, "thermodynamics": {"method": "Our harmonic sums over the same r²SCAN+rVV10 modes of our DFT code, at constant volume.", "known_error": "They weren't checked against measurements. They leave out anharmonicity, expansion, the glass transition and the configurational entropy.", "heat_capacity_j_per_g_k": {"100 K": 0.225, "150 K": 0.332, "200 K": 0.417, "250 K": 0.486, "300 K": 0.543, "400 K": 0.627, "500 K": 0.683, "600 K": 0.721}, "vibrational_entropy_at_300_k_j_per_k_and_mole_of_atoms": 17.2, "zero_point_energy_mev_per_atom": 90.9}, "vibrations": {"method": "Our sums over the same harmonic r²SCAN+rVV10 modes and Allen–Feldman diffusivities of our DFT code, with the cells pooled. A participation ratio is 1 where all atoms share a mode's energy equally.", "known_error": "They weren't checked against measurements. In four cells of various glasses, VASP's wavenumbers agreed within about 5 cm⁻¹ (root mean square). So small a cell describes the lowest band poorly, and overstates a localised mode's participation ratio.", "columns": ["per cent of the modes", "their mean diffusivity in mm²/s", "per cent of the conductivity at 300 K", "their mean participation ratio at Γ", "per cent of the infrared intensity at Γ, by the Born charges of every cell"], "by_wavenumber_per_cm": {"0 to 100": [9.0, 0.628, 23.7, 0.24, 0.6], "100 to 200": [15.4, 0.445, 27.6, 0.36, 3.5], "200 to 300": [12.8, 0.334, 16.1, 0.42, 4.1], "300 to 400": [12.2, 0.316, 12.9, 0.41, 5.9], "400 to 500": [12.1, 0.307, 10.8, 0.45, 11.2], "500 to 600": [6.1, 0.208, 3.2, 0.33, 3.9], "600 to 700": [4.1, 0.196, 1.6, 0.3, 2.1], "700 to 800": [5.2, 0.184, 1.5, 0.23, 4.8], "800 to 900": [3.8, 0.069, 0.3, 0.11, 7.8], "900 to 1000": [6.4, 0.128, 0.7, 0.14, 24.6], "1000 to 1100": [8.6, 0.204, 1.2, 0.2, 21.5], "1100 to 1200": [3.9, 0.227, 0.5, 0.12, 9.3], "1200 to 1300": [0.4, 0.123, 0.0, 0.03, 0.7]}}, "dielectric_response": {"method": "Perturbation theory in r²SCAN+rVV10 by our DFT code, on a shifted 2×2×2 mesh, with the ions' part from the harmonic modes at Γ. One soft mode can dominate that part in a cell, so these are medians over every cell.", "known_error": "These weren't themselves checked against measurements. In 356 oxide cells both constants were a median 2% above those of a method in VASP, whose static constant erred by about 25% against measured oxides. That one was 1.6 to 1.8 times too high for five of nine films with much La or Zr, and only 0.4 to 0.6 of the four highest measured constants, those of Nb₂O₅, SrTa₂O₆, LaLuO₃ and a bismuth borate.", "electronic_dielectric_constant": 2.66, "static_dielectric_constant": 7.97, "mean_born_charges_e": {"La": 3.84, "O": -1.81, "Si": 3.23, "Sr": 2.46}}, "run_times": ["r²SCAN+rVV10 relaxation, perturbation theory with a field and Allen–Feldman sums in our DFT code, 6 runs (98 to 101 atoms): 479 to 561 s each on 16 vCPUs (AMD EPYC)."]}